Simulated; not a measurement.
{"formula": "MoMnCo4", "space_group": "F-43m", "property": "plasma frequency and Fermi velocity", "method": {"name": "r²SCAN", "program": "The DFT code and BoltzTraP2 26.3.1", "known_error": "In our tests on 28 metals, its plasma frequencies missed the measured ones by 13% in the median and were mostly too high, most of all in the magnets Fe and FeSn, at 1.7 and 2.6 times the measured."}, "notes": ["BoltzTraP2 interpolated the bands from 256 irreducible k-points. The sums over the Fermi surface are at 300 K, without spin–orbit coupling. The plasma frequency is Drude's, unscreened. All electrons are taken to have one mean free path λ, which isn't calculated. Correlations that make electrons heavier are left out.", "These are the figures of the magnetic order that is given, and can change much with that order.", "The remaining notes are on the crystal's structure and ground state.", "r²SCAN puts the magnetic metals Cr, Fe and Co too low in energy beside many of their compounds, so one that has been made can seem unstable, most of all where that element is among its competing phases.", "r²SCAN can give a metal moments that are too large, or that the real one lacks, and can choose the wrong order."], "structure": {"cell": {"a": 6.613}, "sites": [["Mo", "4a", 0, 0, 0], ["Mn", "4c", 0.25, 0.25, 0.25], ["Co", "16e", 0.6239, 0.6239, 0.6239]], "relaxed_in": "r²SCAN", "starting_structure": "a calculated one from the Alexandria database"}, "values": {"plasma_frequency_eV": 3.15, "rms_fermi_velocity_1e5_m_per_s": 2.2, "resistivity_times_mean_free_path_1e-16_ohm_m2": 12.5, "spin_polarisation_of_current_percent": 44}, "ground_state": {"method": "r²SCAN", "program": "dft", "energy_above_hull_meV_per_atom": 130, "magnetic_order": "ferrimagnetic"}, "notes_on_the_results": {"notes": ["The mean plasma frequency is 2.68 eV for the majority spin and 1.67 eV for the minority spin, which add in squares. In these sums the two spins have 0.42 and 0.53 states per eV and atom, with root-mean-square velocities of 2.80 and 1.56 × 10⁵ m/s. With one relaxation time, the current's spin polarisation is 44%, in favour of the majority spin."]}, "run_times": {"this_property": ["r²SCAN single point with band energies, 2 runs (6 atoms, 11×11×11 k-mesh, spin-polarised): 11 s (bands at 45 k-points) and 15 s (bands at 104 k-points) on 4 vCPUs (AMD EPYC).", "r²SCAN single point with band energies, 3 runs (6 atoms, 11×11×11 k-mesh, spin-polarised): from 13 s (bands at 256 k-points) to 18 s (bands at 320 k-points) on 16 vCPUs (Intel Xeon), summing to 46 s.", "BoltzTraP2, band interpolation and Boltzmann transport, 3 runs (6 atoms, 13 bands): from 8 s (45 irreducible k-points) to 12 s (256 irreducible k-points) on 4 vCPUs (AMD EPYC), summing to 31 s.", "Together these used 16 vCPU-minutes."]}}